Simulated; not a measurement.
{"layers_of": "PtCp", "formula": "PtC5H5", "series": "Only the coverage changes.", "abbreviations": {"Cp": "cyclopentadienyl, C5H5"}, "face": "Pt(111)", "about": "Part of a network of reactions for the thermal atomic layer deposition of Pt on itself. The slab was cut from the crystal at rev-vdW-DF2's lattice (a = 3.954 Å), and is 6.8 Å thick, with its lowest 50% of atoms held. In rev-vdW-DF2's tests of this slab with Cl, CO and an adatom, a finer k-mesh than the energies' moved an energy of adsorption by up to 0.02 eV (1.5%), a wider cell (where the site was the same) by 0.03 eV (1.7%), and more held layers by 0.04 eV (2.7%), where the percentages are of those energies' mean size.", "method": "Plane-wave PAW DFT in our DFT code. rev-vdW-DF2 made the structures and vibrations, from starts that learned potentials proposed, and r²SCAN+rVV10, optB88-vdW and RPBE are single points on those structures. optB88-vdW is close kin to rev-vdW-DF2, so their agreement shows little. RPBE has no dispersion, so it binds large fragments too weakly, to the slab and to each other. A star marks what is adsorbed. Energies are electronic, with no zero-point energy unless they say so. PET-MAD ran with D3 dispersion. The slab is Pt100, with its lowest 50 atoms held, in a cell of 1.69 nm² by 27.5 Å, with a dipole correction. Its k-mesh is 2×2 shifted for structures and 2×2 shifted for energies, which are extrapolated from a Gaussian smearing of 0.2 eV. Each energy had a search for lower electronic states. rev-vdW-DF2's also tested for a magnet, and the other methods have spin only where it found one. Each layer is the lowest that was found with every copy whole and touching the slab, and with no atom of the slab over about 1.8 Å from its site. It has to repeat with the cell, so an order that doesn't fit is missed. Copies may not come within bonding distance, of about 1.25 single bonds, except by metal, Si or B atoms, or as bare P. Nothing here tests a layer against breaking up, or against a compound of the film. The cell holds only a few copies, and some counts can't pack evenly in it. So where the binding jumps, and by how much, depends on the cell as well as on the ligand. ", "known_errors": ["Against 9 binding energies of H, O and small molecules on Ru, Rh and Ir, derived from measurements, the mean absolute error was 0.33 eV (29% of the mean size) in rev-vdW-DF2, 0.49 (43%) in r²SCAN+rVV10, 0.33 (29%) in optB88-vdW and 0.29 (25%) in RPBE. In rev-vdW-DF2, all of them were too strong. RPBE's error is mostly that of NH₃ and two alkanes, which it binds too weakly or not at all. In rev-vdW-DF2, 7 differences between them of over 0.2 eV (0.61 on average) were 25% off, and 100% had the right sign. So rev-vdW-DF2 missed our pass mark (0.2 eV and 25%, with differences under 50% off and 85% right in sign). Trends between faces are barely tested. No measured case had a halogen, a precursor or a large ligand, or was on Mo or a compound.", "Against the 7 densest layers seen in vacuum on Ru and Rh, the mean absolute error was 0.10 of a layer (17% of the mean size) in rev-vdW-DF2, 0.14 (23%) in r²SCAN+rVV10, 0.10 (17%) in optB88-vdW and 0.08 (14%) in RPBE. Ours end where one more molecule binds by under 30 kT, partly at assumed temperatures, and Cl's and Br's were 56% and 31% too dense in rev-vdW-DF2, though slow sticking may limit the measured ones. Against 2 measured falls of binding with coverage on Ru, the mean absolute error was 0.18 eV (41% of the mean size) in rev-vdW-DF2, 0.15 (34%) in r²SCAN+rVV10, 0.18 (40%) in optB88-vdW and 0.07 (16%) in RPBE. So rev-vdW-DF2 met our pass mark (20% in the layers, and 0.2 eV and 50% in the falls). No measured case was of a large ligand, or on Mo or a compound.", "For 42 random fragments and faces, a search twice as long from another seed differed by 0.010 eV a copy on average over 216 counts (4% of their mean change with coverage), and 0.24 at worst, where no atom of the slab had moved by over 0.8 Å. Where one had, it was 0.037 eV a copy on average over 69 counts (11% of their mean change with coverage), and 0.23 at worst.", "In 54 random cases with no spin in the narrower cells, VASP's r²SCAN+rVV10 gave the changes in a copy's mean energy with coverage within 0.011 eV of this program's on average (2.4% of their mean size), and 0.05 eV at worst."], "search": "At each count the learned potential PET-MAD began 64 to 96 relaxations, of ordered and random arrangements and of changes to the lowest. Another learned potential also ranked the lowest, with short anneals. DFT relaxed up to 4 of each count, and a lower one may exist.", "reaction": "Pt(solid) + 5 CH4(g) → Pt(Cp)* + 7.5 H2(g)", "how_to_read": "A further copy's energy is the mean for those added since the row before. Structures have z from the clean slab's highest atom, and leave out H. Distances between copies leave out H.", "clean_face_in_rev-vdW-DF2": {"sides_Å": [[13.98, 0.0], [-6.99, 12.11]], "repeats_of_its_smallest_cell": 25, "work_function_eV": 5.94, "highest_atoms_Å": "Pt 1.40 0.81 -2.29; Pt 0.00 3.23 -2.29; Pt -1.39 5.65 -2.29; Pt -2.79 8.07 -2.29; Pt -4.19 10.49 -2.29; Pt 4.20 0.81 -2.29; Pt 2.80 3.23 -2.29; Pt 1.40 5.65 -2.29; Pt 0.00 8.07 -2.29; Pt -1.39 10.49 -2.29; Pt 6.99 0.81 -2.29; Pt 5.59 3.23 -2.29; Pt 4.20 5.65 -2.29; Pt 2.80 8.07 -2.29; Pt 1.40 10.49 -2.29; Pt 9.79 0.81 -2.29; Pt 8.39 3.23 -2.29; Pt 6.99 5.65 -2.29; Pt 5.60 8.07 -2.29; Pt 4.20 10.49 -2.29; Pt 12.58 0.80 -2.29; Pt 11.19 3.23 -2.29; Pt 9.79 5.65 -2.29; Pt 8.39 8.07 -2.29; Pt 6.99 10.49 -2.29; Pt 0.00 0.00 0.00; Pt -1.39 2.42 0.00; Pt -2.79 4.84 0.00; Pt -4.19 7.26 0.00; Pt -5.59 9.68 0.00; Pt 2.80 0.00 0.00; Pt 1.40 2.42 0.00; Pt 0.00 4.84 0.00; Pt -1.39 7.26 0.00; Pt -2.79 9.68 0.00; Pt 5.60 0.00 0.00; Pt 4.20 2.42 0.00; Pt 2.80 4.84 0.00; Pt 1.40 7.26 0.00; Pt 0.00 9.68 0.00; Pt 8.39 0.00 0.00; Pt 6.99 2.42 0.00; Pt 5.60 4.84 0.00; Pt 4.20 7.26 0.00; Pt 2.80 9.68 0.00; Pt 11.19 0.00 0.00; Pt 9.79 2.42 0.00; Pt 8.39 4.84 0.00; Pt 6.99 7.26 0.00; Pt 5.60 9.68 0.00"}, "layers": [{"copies": 1, "per_nm²": 0.6, "each_further_copy_eV": {"rev-vdW-DF2": 5.01, "r²SCAN+rVV10": 5.54, "optB88-vdW": 4.99, "RPBE": 6.11, "range": "1.12 eV, 21% of their mean size (0.55 eV without RPBE)", "signs": "agree"}, "in_rev-vdW-DF2": {"copies_by_their_bonds": {"Pt to 3 Pt": 1}, "bonds_to_the_slab_Å": {"Pt–Pt": "2.58 to 2.59"}, "mean_bader_charge_e": 0.42, "work_function_eV": 4.87, "largest_move_of_a_slab_atom_Å": 0.07, "structure_Å": "Pt 5.59 11.30 2.02; C 4.47 11.79 3.92; C 4.78 10.39 3.92; C 6.22 10.26 3.92; C 6.78 11.57 3.92; C 5.70 12.52 3.92"}}, {"copies": 2, "per_nm²": 1.2, "each_further_copy_eV": {"rev-vdW-DF2": 5.25, "r²SCAN+rVV10": 5.8, "optB88-vdW": 5.22, "RPBE": 6.36, "range": "1.14 eV, 20% of their mean size (0.58 eV without RPBE)", "signs": "agree"}, "mean_of_all_copies_eV": {"rev-vdW-DF2": 5.13, "r²SCAN+rVV10": 5.67, "optB88-vdW": 5.1, "RPBE": 6.23}, "in_rev-vdW-DF2": {"copies_by_their_bonds": {"Pt to 3 Pt": 2}, "bonds_to_the_slab_Å": {"Pt–Pt": "2.58 to 2.59"}, "to_the_nearest_other_copy_Å": "5.20", "mean_bader_charge_e": 0.33, "work_function_eV": 4.3, "largest_move_of_a_slab_atom_Å": 0.07, "structure_Å": "Pt 5.59 11.30 2.02; C 5.93 12.47 3.92; C 4.58 11.98 3.91; C 4.62 10.55 3.92; C 6.00 10.15 3.92; C 6.81 11.33 3.92; Pt -1.39 8.86 2.02; C -0.31 8.28 3.92; C -1.61 7.66 3.92; C -2.60 8.69 3.93; C -1.92 9.96 3.93; C -0.52 9.70 3.93"}}, {"copies": 3, "per_nm²": 1.8, "each_further_copy_eV": {"rev-vdW-DF2": 5.34, "r²SCAN+rVV10": 5.78, "optB88-vdW": 5.31, "RPBE": 7.56, "range": "2.25 eV, 38% of their mean size (0.47 eV without RPBE)", "signs": "agree"}, "mean_of_all_copies_eV": {"rev-vdW-DF2": 5.2, "r²SCAN+rVV10": 5.71, "optB88-vdW": 5.17, "RPBE": 6.68}, "in_rev-vdW-DF2": {"copies_by_their_bonds": {"Pt to 3 Pt": 2, "C to 1 Pt (×2); Pt to 3 Pt": 1}, "bonds_to_the_slab_Å": {"C–Pt": "2.11 to 2.18", "Pt–Pt": "2.58 to 2.67"}, "to_the_nearest_other_copy_Å": "2.82 to 3.08", "contacts_of_bonding_length_between_copies": {"Pt–Pt": 2}, "mean_bader_charge_e": 0.19, "work_function_eV": 4.07, "largest_move_of_a_slab_atom_Å": 0.16, "structure_Å": "Pt 9.67 8.83 2.06; C 10.38 7.96 4.10; C 9.25 7.24 3.60; C 8.13 8.15 3.54; C 8.59 9.44 3.99; C 9.97 9.31 4.34; Pt 2.82 1.62 2.08; C 1.31 1.52 3.85; C 2.61 1.15 4.31; C 3.49 2.29 4.13; C 2.71 3.35 3.56; C 1.37 2.87 3.38; Pt -2.60 11.38 2.01; C 0.22 12.40 2.96; C 1.04 11.49 2.21; C 0.31 10.16 2.18; C -0.95 10.38 2.95; C -0.94 11.74 3.45"}}, {"copies": 4, "per_nm²": 2.4, "each_further_copy_eV": {"rev-vdW-DF2": 5.09, "r²SCAN+rVV10": 5.6, "optB88-vdW": 5.05, "RPBE": 6.83, "range": "1.78 eV, 32% of their mean size (0.55 eV without RPBE)", "signs": "agree"}, "mean_of_all_copies_eV": {"rev-vdW-DF2": 5.17, "r²SCAN+rVV10": 5.68, "optB88-vdW": 5.14, "RPBE": 6.71}, "in_rev-vdW-DF2": {"copies_by_their_bonds": {"C to 1 Pt (×2); Pt to 3 Pt": 2, "Pt to 3 Pt": 2}, "bonds_to_the_slab_Å": {"C–Pt": "2.11 to 2.20", "Pt–Pt": "2.59 to 2.68"}, "to_the_nearest_other_copy_Å": "2.76 to 3.91", "contacts_of_bonding_length_between_copies": {"Pt–Pt": 3}, "mean_bader_charge_e": 0.11, "work_function_eV": 3.86, "largest_move_of_a_slab_atom_Å": 0.18, "structure_Å": "Pt 2.65 1.72 2.00; C 0.97 2.08 3.46; C 1.03 0.72 2.97; C -0.23 0.46 2.20; C -1.00 1.75 2.24; C -0.22 2.69 2.99; Pt 4.03 4.11 2.00; C 2.88 5.38 3.47; C 4.09 6.01 2.96; C 3.69 7.24 2.20; C 2.18 7.26 2.24; C 1.76 6.11 2.99; Pt 8.46 8.03 2.05; C 8.33 6.76 3.92; C 9.64 7.35 3.85; C 9.50 8.77 3.92; C 8.09 9.07 4.04; C 7.38 7.83 4.04; Pt 5.62 1.60 2.09; C 4.98 1.12 4.34; C 5.69 2.37 4.35; C 7.00 2.13 3.83; C 7.11 0.73 3.50; C 5.85 0.11 3.81"}}, {"copies": 5, "per_nm²": 3.0, "each_further_copy_eV": {"rev-vdW-DF2": 6.14, "r²SCAN+rVV10": 6.74, "optB88-vdW": 6.02, "RPBE": 7.36, "range": "1.34 eV, 20% of their mean size (0.72 eV without RPBE)", "signs": "agree"}, "mean_of_all_copies_eV": {"rev-vdW-DF2": 5.37, "r²SCAN+rVV10": 5.89, "optB88-vdW": 5.32, "RPBE": 6.84}, "in_rev-vdW-DF2": {"copies_by_their_bonds": {"Pt to 3 Pt": 4, "C to 1 Pt (×2); Pt to 3 Pt": 1}, "bonds_to_the_slab_Å": {"C–Pt": "2.10 to 2.19", "Pt–Pt": "2.55 to 2.67"}, "to_the_nearest_other_copy_Å": "2.82 to 3.52", "contacts_of_bonding_length_between_copies": {"Pt–Pt": 2}, "mean_bader_charge_e": 0.12, "work_function_eV": 3.77, "largest_move_of_a_slab_atom_Å": 0.16, "structure_Å": "Pt -2.67 11.33 2.02; C 0.07 12.36 2.99; C 0.89 11.50 2.20; C 0.20 10.16 2.16; C -1.05 10.31 2.96; C -1.06 11.65 3.51; Pt 2.89 1.65 2.06; C 1.57 1.72 3.98; C 2.85 1.23 4.36; C 3.82 2.25 4.07; C 3.13 3.38 3.52; C 1.74 3.04 3.45; Pt 9.69 8.84 2.07; C 10.39 7.91 4.13; C 9.32 7.17 3.56; C 8.17 8.03 3.48; C 8.55 9.31 3.99; C 9.92 9.24 4.39; Pt 11.14 1.78 2.07; C 11.64 1.24 4.27; C 12.15 2.54 3.98; C 11.05 3.40 3.65; C 9.85 2.62 3.75; C 10.21 1.29 4.13; Pt 3.05 8.02 2.07; C 3.19 9.24 4.00; C 2.24 8.20 4.24; C 2.92 6.94 4.11; C 4.29 7.20 3.80; C 4.46 8.63 3.73"}}, {"copies": 6, "per_nm²": 3.5, "each_further_copy_eV": {"rev-vdW-DF2": 5.46, "r²SCAN+rVV10": 6.04, "optB88-vdW": 5.29, "RPBE": 7.47, "range": "2.18 eV, 36% of their mean size (0.75 eV without RPBE)", "signs": "agree"}, "mean_of_all_copies_eV": {"rev-vdW-DF2": 5.38, "r²SCAN+rVV10": 5.92, "optB88-vdW": 5.31, "RPBE": 6.95}, "in_rev-vdW-DF2": {"copies_by_their_bonds": {"Pt to 3 Pt": 4, "C to 1 Pt (×2); Pt to 3 Pt": 2}, "bonds_to_the_slab_Å": {"C–Pt": "2.10 to 2.15", "Pt–Pt": "2.54 to 2.85"}, "to_the_nearest_other_copy_Å": "2.10 to 3.56", "contacts_of_bonding_length_between_copies": {"Pt–Pt": 3, "C–Pt": 2}, "mean_bader_charge_e": 0.08, "work_function_eV": 4.15, "largest_move_of_a_slab_atom_Å": 0.37, "structure_Å": "Pt 4.20 5.55 2.06; C 5.99 5.54 5.19; C 4.74 6.10 5.64; C 4.22 6.90 4.65; C 5.11 6.84 3.49; C 6.24 5.99 3.91; Pt 5.92 -1.65 2.18; C 7.41 -0.45 3.07; C 6.40 0.38 3.72; C 6.38 1.64 3.17; C 7.44 1.79 2.21; C 8.18 0.47 2.17; Pt 10.04 4.02 2.03; C 11.48 4.66 3.61; C 10.20 5.20 3.98; C 9.33 4.10 4.26; C 10.06 2.89 4.08; C 11.39 3.23 3.67; Pt 1.23 -1.02 2.06; C 1.90 -2.16 3.91; C 2.02 -0.76 4.19; C 0.71 -0.19 4.16; C -0.22 -1.23 3.83; C 0.52 -2.45 3.68; Pt 0.00 7.86 2.19; C -0.44 9.59 5.09; C 0.21 8.39 5.15; C -0.45 7.43 4.28; C -1.57 8.11 3.66; C -1.52 9.52 4.09; Pt 1.48 5.66 2.06; C 1.20 3.69 2.97; C 2.25 4.38 3.66; C 3.57 3.89 3.18; C 3.29 2.66 2.33; C 1.79 2.57 2.18"}}, {"copies": 7, "per_nm²": 4.1, "each_further_copy_eV": {"rev-vdW-DF2": 6.3, "r²SCAN+rVV10": 6.86, "optB88-vdW": 6.1, "RPBE": 8.69, "range": "2.59 eV, 37% of their mean size (0.76 eV without RPBE)", "signs": "agree"}, "mean_of_all_copies_eV": {"rev-vdW-DF2": 5.51, "r²SCAN+rVV10": 6.05, "optB88-vdW": 5.42, "RPBE": 7.2}, "in_rev-vdW-DF2": {"copies_by_their_bonds": {"Pt to 3 Pt": 5, "C to 1 Pt (×2); Pt to 3 Pt": 1, "C to 1 Pt; Pt to 3 Pt": 1}, "bonds_to_the_slab_Å": {"C–Pt": "2.11 to 2.15", "Pt–Pt": "2.58 to 2.78"}, "to_the_nearest_other_copy_Å": "2.14 to 3.35", "contacts_of_bonding_length_between_copies": {"Pt–Pt": 4, "C–Pt": 2}, "mean_bader_charge_e": 0.06, "work_function_eV": 4.06, "largest_move_of_a_slab_atom_Å": 0.24, "structure_Å": "Pt -4.26 10.40 2.10; C -3.38 10.84 4.23; C -3.68 9.44 4.15; C -5.08 9.30 3.92; C -5.65 10.62 3.83; C -4.60 11.57 4.03; Pt 9.89 -0.86 2.12; C 11.03 0.10 5.06; C 10.15 0.51 3.98; C 10.96 0.81 2.85; C 12.40 0.47 3.19; C 12.33 0.14 4.63; Pt 1.27 8.98 2.12; C 0.44 9.82 4.78; C 0.60 8.58 5.43; C 0.07 7.56 4.62; C -0.44 8.16 3.43; C -0.24 9.59 3.53; Pt 4.17 8.84 2.18; C 3.97 8.64 4.51; C 3.53 7.36 4.03; C 4.58 6.79 3.26; C 5.70 7.70 3.29; C 5.33 8.83 4.10; Pt 9.81 4.13 2.05; C 8.30 4.33 5.04; C 7.79 5.10 3.90; C 9.01 5.70 3.29; C 10.16 5.17 3.96; C 9.67 4.33 5.05; Pt 7.11 3.87 2.16; C 6.54 2.17 3.54; C 5.41 2.95 3.05; C 4.57 2.02 2.21; C 5.34 0.72 2.17; C 6.53 0.90 2.95; Pt -0.15 1.67 2.15; C 0.29 2.92 3.90; C 1.57 3.61 3.76; C 1.43 4.65 2.89; C 0.05 4.72 2.36; C -0.64 3.56 3.01"}}, {"copies": 8, "per_nm²": 4.7, "each_further_copy_eV": {"rev-vdW-DF2": 6.62, "r²SCAN+rVV10": 7.13, "optB88-vdW": 6.73, "RPBE": 9.3, "range": "2.68 eV, 36% of their mean size (0.51 eV without RPBE)", "signs": "agree"}, "mean_of_all_copies_eV": {"rev-vdW-DF2": 5.65, "r²SCAN+rVV10": 6.19, "optB88-vdW": 5.59, "RPBE": 7.46}, "in_rev-vdW-DF2": {"copies_by_their_bonds": {"Pt to 3 Pt": 4, "C to 1 Pt; Pt to 3 Pt": 2, "C to 1 Pt (×2); Pt to 3 Pt": 1, "C to 1 Pt (×4); Pt to 3 Pt": 1}, "bonds_to_the_slab_Å": {"C–Pt": "2.07 to 2.25", "Pt–Pt": "2.59 to 2.91"}, "to_the_nearest_other_copy_Å": "2.13 to 2.71", "contacts_of_bonding_length_between_copies": {"C–Pt": 5, "Pt–Pt": 5}, "mean_bader_charge_e": 0.03, "work_function_eV": 4.36, "largest_move_of_a_slab_atom_Å": 0.28, "structure_Å": "Pt 4.07 5.40 2.21; C 6.19 5.07 4.42; C 5.90 5.27 5.74; C 5.14 6.51 5.86; C 4.97 7.04 4.61; C 5.57 6.13 3.61; Pt 6.83 -0.96 2.04; C 8.33 1.03 3.91; C 7.09 0.23 3.83; C 6.21 0.88 2.90; C 6.86 2.12 2.36; C 8.18 2.18 3.06; Pt 11.17 3.15 2.06; C 12.37 2.72 3.83; C 12.08 4.14 3.75; C 11.01 4.40 4.67; C 10.68 3.19 5.33; C 11.49 2.17 4.83; Pt -5.54 11.21 2.11; C -4.07 11.58 4.48; C -3.92 12.81 5.07; C -5.22 13.40 5.26; C -6.17 12.55 4.76; C -5.51 11.36 4.22; Pt -0.19 8.36 2.19; C 1.13 8.53 4.89; C 1.59 7.24 4.83; C 0.57 6.37 4.23; C -0.60 7.25 4.00; C -0.23 8.58 4.37; Pt 1.24 5.84 2.26; C 1.62 3.91 3.04; C 2.91 4.23 3.69; C 3.94 3.42 3.13; C 3.36 2.43 2.20; C 1.87 2.69 2.17; Pt 2.62 13.04 2.11; C 3.45 11.31 2.90; C 2.84 10.02 2.47; C 3.89 9.12 2.14; C 5.16 9.86 2.04; C 4.80 11.31 2.25; Pt 8.34 8.53 2.25; C 9.48 8.28 4.11; C 10.38 8.19 2.99; C 10.22 6.88 2.32; C 8.95 6.39 2.91; C 8.58 7.17 4.04"}}, {"copies": 9, "per_nm²": 5.3, "each_further_copy_eV": {"rev-vdW-DF2": 8.32, "r²SCAN+rVV10": 9.12, "optB88-vdW": 7.87, "RPBE": 10.09, "range": "2.22 eV, 25% of their mean size (1.25 eV without RPBE)", "signs": "agree"}, "mean_of_all_copies_eV": {"rev-vdW-DF2": 5.95, "r²SCAN+rVV10": 6.51, "optB88-vdW": 5.84, "RPBE": 7.75}, "in_rev-vdW-DF2": {"copies_by_their_bonds": {"Pt to 3 Pt": 6, "C to 1 Pt; Pt to 3 Pt": 3}, "bonds_to_the_slab_Å": {"C–Pt": "2.08 to 2.10", "Pt–Pt": "2.60 to 2.87"}, "to_the_nearest_other_copy_Å": "2.18 to 2.80", "contacts_of_bonding_length_between_copies": {"Pt–Pt": 6, "C–Pt": 3}, "mean_bader_charge_e": 0.03, "work_function_eV": 4.47, "largest_move_of_a_slab_atom_Å": 0.18, "structure_Å": "Pt 14.05 3.02 2.16; C 14.35 1.05 3.02; C 13.34 1.53 3.91; C 12.12 0.83 3.69; C 12.32 -0.12 2.70; C 13.73 -0.08 2.25; Pt 1.44 9.27 2.06; C 0.85 9.34 5.09; C 0.44 10.00 3.85; C -0.39 9.08 3.14; C -0.45 7.82 3.89; C 0.35 8.07 5.10; Pt 8.40 6.51 2.19; C 7.74 5.84 4.33; C 6.75 5.48 3.37; C 6.21 6.69 2.83; C 6.95 7.79 3.38; C 7.88 7.26 4.32; Pt 4.45 1.07 2.23; C 3.04 2.30 5.84; C 3.31 1.15 5.14; C 4.53 1.36 4.34; C 4.94 2.75 4.65; C 4.04 3.30 5.52; Pt -0.02 6.38 2.31; C 1.11 5.36 3.91; C 2.00 5.91 2.94; C 2.71 4.79 2.24; C 2.11 3.55 2.82; C 1.18 3.90 3.83; Pt -2.85 6.34 2.26; C -1.48 4.69 5.79; C -2.02 5.92 6.35; C -2.90 6.47 5.45; C -2.97 5.60 4.26; C -2.03 4.50 4.55; Pt -4.05 8.87 2.18; C -4.44 9.87 5.55; C -5.31 10.34 4.57; C -4.54 10.61 3.37; C -3.17 10.30 3.68; C -3.12 9.83 5.02; Pt 7.05 0.75 2.05; C 9.06 0.83 2.76; C 8.20 1.23 3.85; C 8.34 2.67 3.99; C 9.19 3.15 3.05; C 9.75 2.06 2.25; Pt 4.05 8.84 2.17; C 5.45 8.92 6.01; C 4.73 9.57 5.05; C 3.95 8.59 4.28; C 4.30 7.28 4.90; C 5.17 7.50 5.93"}}, {"copies": 10, "per_nm²": 5.9, "each_further_copy_eV": {"rev-vdW-DF2": 8.54, "r²SCAN+rVV10": 9.39, "optB88-vdW": 8.5, "RPBE": 10.22, "range": "1.72 eV, 19% of their mean size (0.89 eV without RPBE)", "signs": "agree"}, "mean_of_all_copies_eV": {"rev-vdW-DF2": 6.21, "r²SCAN+rVV10": 6.8, "optB88-vdW": 6.11, "RPBE": 8.0}, "in_rev-vdW-DF2": {"copies_by_their_bonds": {"C to 1 Pt; H to 1 Pt; Pt to 3 Pt": 5, "Pt to 2 Pt": 5}, "bonds_to_the_slab_Å": {"C–Pt": "2.08", "H–Pt": "1.84 to 1.85", "Pt–Pt": "2.64 to 2.95"}, "to_the_nearest_other_copy_Å": "2.08", "contacts_of_bonding_length_between_copies": {"Pt–Pt": 10, "C–Pt": 5}, "mean_bader_charge_e": 0.03, "work_function_eV": 4.65, "largest_move_of_a_slab_atom_Å": 0.14, "structure_Å": "Pt 1.27 10.54 2.16; C -0.25 11.81 2.92; C -0.25 10.69 3.84; C -1.46 9.97 3.67; C -2.26 10.55 2.65; C -1.55 11.81 2.18; Pt 15.25 0.85 2.16; C 13.73 2.13 2.92; C 13.73 1.01 3.84; C 12.52 0.29 3.68; C 11.72 0.86 2.65; C 12.43 2.12 2.18; Pt 8.26 3.27 2.16; C 6.74 4.55 2.92; C 6.74 3.43 3.84; C 5.54 2.71 3.68; C 4.73 3.28 2.65; C 5.45 4.54 2.18; Pt 1.27 5.69 2.16; C -0.25 6.96 2.92; C -0.25 5.85 3.84; C -1.46 5.12 3.67; C -2.26 5.70 2.65; C -1.55 6.96 2.18; Pt 8.26 8.12 2.16; C 6.74 9.39 2.92; C 6.74 8.27 3.84; C 5.53 7.55 3.68; C 4.73 8.13 2.65; C 5.44 9.39 2.18; Pt 9.65 0.97 2.54; C 8.55 2.04 6.40; C 9.86 2.66 6.27; C 10.53 2.03 5.26; C 9.67 0.96 4.68; C 8.41 1.07 5.46; Pt 2.66 3.39 2.55; C 1.57 4.47 6.41; C 2.88 5.08 6.27; C 3.55 4.45 5.26; C 2.68 3.39 4.68; C 1.43 3.49 5.46; Pt 9.65 5.81 2.55; C 8.56 6.90 6.41; C 9.88 7.50 6.27; C 10.54 6.87 5.26; C 9.67 5.81 4.68; C 8.42 5.93 5.47; Pt 2.66 8.23 2.54; C 1.56 9.31 6.41; C 2.87 9.92 6.27; C 3.54 9.29 5.26; C 2.68 8.23 4.67; C 1.42 8.33 5.46; Pt 2.66 -1.45 2.54; C 1.56 -0.38 6.41; C 2.88 0.23 6.27; C 3.54 -0.39 5.26; C 2.68 -1.46 4.68; C 1.42 -1.35 5.46"}}], "denser_layers": "The search stopped once further copies bound over 3.5 eV more weakly than a lone one on PET-MAD. Beyond 9 in the cell further copies bind over 3.5 eV more weakly than a lone one in rev-vdW-DF2, so those rows are forced packings. A real layer may saturate well before that.", "unevenness": "In rev-vdW-DF2 these counts lie above patches of a thinner and a denser layer: 3 (0.14 eV a cell), 5 (0.34 eV a cell). Either the copies gather into islands, or the cell or the search missed a lower arrangement.", "lower_structures": ["In rev-vdW-DF2, with 10 in the cell, a start in which two copies came within bonding distance ended 0.98 eV a cell lower, so that layer is at best metastable."], "whether_the_methods_agree_on_further_copies": {"margin_eV": 0.05, "on_each_member's_sign": {"agree": 10, "disagree": 0}, "on_each_pair's_order": {"agree": 40, "disagree": 4, "too_close_to_tell": 1}}, "run_times": ["a search for a fragment's layers with the learned potential PET-MAD (210 atoms): 11,521 s on 16 vCPUs (Intel Xeon).", "anneals by molecular dynamics, and relaxations with a learned potential, and not DFT, 10 runs (111 to 210 atoms): 97 to 152 s each on one shared H100.", "relaxations with a learned potential, and not DFT, 10 runs (111 to 210 atoms): 2 to 4 s each on one shared H100.", "rev-vdW-DF2 relaxation of a slab in our DFT code, 39 runs (100 to 210 atoms): 90 to 4,315 s each on 16 vCPUs (AMD EPYC, Intel Xeon).", "rev-vdW-DF2 single point on a slab in our DFT code, with a search for lower electronic states, 12 runs (100 to 210 atoms): 143 to 3,519 s each on 16 vCPUs (AMD EPYC, Intel Xeon).", "r²SCAN+rVV10 single point on a slab in our DFT code, with a search for lower electronic states, 11 runs (100 to 210 atoms): 306 to 682 s each on 16 vCPUs (AMD EPYC, Intel Xeon).", "optB88-vdW single point on a slab in our DFT code, with a search for lower electronic states, 11 runs (100 to 210 atoms): 60 to 382 s each on 16 vCPUs (AMD EPYC, Intel Xeon).", "RPBE single point on a slab in our DFT code, with a search for lower electronic states, 11 runs (100 to 210 atoms): 83 to 241 s each on 16 vCPUs (AMD EPYC, Intel Xeon)."]}